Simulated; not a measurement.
{"formula": "Y2Rh6C", "space_group": "Fm-3m", "property": "Bader charges", "method": {"name": "r²SCAN, with Bader's analysis of the density", "program": "our DFT code", "known_error": "In our tests on over 100 crystals, our DFT code's and VASP's mean charges of an element differed by 0.01 e in the median, and by about 0.3 e at most, in perchlorates, where our DFT code's match a calculation with all the electrons."}, "notes": ["A Bader charge is not an oxidation state: in a salt it's usually smaller, and in an alloy it also counts how the atoms share the space.", "Our own script averages the atoms' charges, and gives any maximum of the density on a bond between two like atoms of a non-metal or metalloid to those atoms.", "Electrons between the atoms, as in an electride, count as an atom's unless the density has a maximum there."], "structure": {"cell": {"a": 8.139}, "sites": [["Y", "8c", 0.25, 0.25, 0.25], ["Rh", "24e", 0.2538, 0, 0], ["C", "4a", 0, 0, 0]], "relaxed_in": "r²SCAN", "starting_structure": "a calculated one from the Alexandria database"}, "values": {"mean_charges_e": {"Y": 1.69, "Rh": -0.45, "C": -0.69}, "mean_basin_volumes_Å3": {"Y": 12.6, "Rh": 17.0, "C": 7.4}}, "ground_state": {"method": "r²SCAN", "program": "our DFT code", "energy_above_hull_meV_per_atom": 0, "magnetic_order": "none"}, "run_times": {"this_property": ["Our DFT code, r²SCAN single point with Bader charges (9 atoms, 9×9×9 k-mesh): 15 s on 4 vCPUs (AMD EPYC)."]}}